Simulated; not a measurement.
{"formula": "La8Ir3PdAu4", "space_group": "R-3m", "property": "Mössbauer parameters", "of": {"nucleus": "197Au"}, "method": {"name": "r²SCAN", "program": "dft", "known_error": "Those of linear gold(I) were 11 to 38% too small, and those of square-planar gold(III) up to 1.9 mm/s off, most of all where the measured one is near zero."}, "notes": ["Spin–orbit coupling is left out, which can move the gradients at and beside Ir and Au. In our tests it moved some heavy elements' by next to nothing, and Bi's in Bi₂Se₃ by over half.", "The line was fitted to shifts from −1.47 to +2.45 mm/s, so one outside that range may be further off."], "caution": "Some of these results are doubtful; see the notes after them.", "values": {"sites": {"Au1": {"isomer_shift_mm_per_s": null, "quadrupole_splitting_mm_per_s": 0.17}, "Au2": {"isomer_shift_mm_per_s": null, "quadrupole_splitting_mm_per_s": 0.24, "Vzz_1e21_V_per_m2": 2.29, "asymmetry": 0.09, "Vzz_axis": "at 47° to its shortest bond (to La)"}}}, "structure": {"cell": {"a": 8.502, "c": 21.585}, "sites": [["La", "6c", 0, 0, 0.24], ["La", "18h", 0.1621, 0.8379, 0.0925], ["Ir", "9d", 0.5, 0, 0.5], ["Pd", "3b", 0, 0, 0.5], ["Au", "3a", 0, 0, 0], ["Au", "9e", 0.5, 0, 0]], "relaxed_in": "r²SCAN", "starting_structure": "a calculated one from the Alexandria database"}, "ground_state": {"method": "r²SCAN", "program": "dft", "energy_above_hull_meV_per_atom": 39, "magnetic_order": "none"}, "notes_on_the_results": {"notes": ["The parameters are for atoms at rest. Velocities are for the γ ray of 77.3 keV. The splitting has the sign of eQVzz, for the ground level's tabulated quadrupole moment Q of +547 mb (Stone, IAEA, INDC(NDS)-0833, 2021). A site's number counts its element's sites in the structure's order.", "At Au1 the isomer shift comes out as +9.30 mm/s.", "At Au1, a coarser mesh of k-points changes the quadrupole splitting by 0.09 mm/s.", "So its gradient, in 10²¹ V/m², isn't given as a value: Vzz = +1.56 along c and η = 0.", "At Au2 the isomer shift comes out as +8.89 mm/s.", "At Au2, a coarser mesh of k-points changes the quadrupole splitting by 0.06 mm/s.", "By Löwdin's projections in the DFT code, Au1's d orbitals hold 9.62 electrons, and dxy + dx²−y² − (dxz + dyz)/2 − dz² is +0.03, with z along the axis of Vzz; Au2's d orbitals hold 9.66 electrons, and dxy + dx²−y² − (dxz + dyz)/2 − dz² is +0.02, with z along the axis of Vzz. These counts move charge from anions to cations, so they compare only between sites with like neighbours, and to about 0.03 electron. A positive imbalance makes Vzz more positive, but uneven p orbitals, which aren't counted, often outweigh it.", "The isomer shift is against a source in Pt, from the density at the nucleus by a straight line that is fitted to the measured shifts of 12 sites. It misses those by nearly a fifth of their range, so the shift isn't given as a value."]}, "run_times": {"this_property": ["r²SCAN single point with electric field gradients (16 atoms, 432 k-points): 2.5 min on 4 vCPUs (Intel Xeon).", "r²SCAN single point with electric field gradients on a coarser k-mesh as a check (16 atoms, 6×6×6 k-mesh): 48 s on 4 vCPUs (Intel Xeon).", "r²SCAN single point (16 atoms, 8×8×8 k-mesh): 65 s on 16 vCPUs (Intel Xeon).", "Together these used 30 vCPU-minutes."]}}